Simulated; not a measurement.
{"step": "TaNI* + H* → TaN* + HI*", "face": "ε-TaN(10-11)", "about": "Part of a network of reactions for the thermal atomic layer deposition of TaN on itself. The slab was cut from the crystal at rev-vdW-DF2's lattice (a = 5.210, c = 2.913 Å), and is 9.2 Å thick, with its lowest 58% of atoms held and N outermost. In rev-vdW-DF2 it had the lowest surface energy of 12 endings with the film's own formula, of 4 low-index faces that aren't polar, each in its smallest cell. In rev-vdW-DF2's tests of this slab with Cl, CO and an adatom, a finer k-mesh than the energies' moved an energy of adsorption by up to 0.02 eV (0.7%), a wider cell (where the site was the same) by 0.006 eV (0.3%), and more held layers by 0.03 eV (1.1%), where the percentages are of those energies' mean size. Vibrations are taken on a rigid slab, so by the reduced mass the stretch of a bond to one of its N, other than H's, can be a quarter or more too low. The film is taken to be this form of the crystal, though it may grow in another, or be amorphous.", "method": "Plane-wave PAW DFT in our DFT code. rev-vdW-DF2 made the structures and vibrations, from starts that learned potentials proposed, and r²SCAN+rVV10, optB88-vdW and RPBE are single points on those structures. optB88-vdW is close kin to rev-vdW-DF2, so their agreement shows little, and RPBE has no dispersion, so it binds large fragments too weakly. A star marks what is adsorbed. Each fragment is alone in its cell on a clean face, where a film that grows is crowded and rough. Energies are electronic, with no zero-point energy unless they say so. The slab is Ta48N48, with its lowest 56 atoms held, in a cell of 1.12 nm² by 25 Å, with a dipole correction. Its k-mesh is 2×2 shifted for structures and 3×3 shifted for energies, which are extrapolated from a Gaussian smearing of 0.2 eV. Each energy had a search for lower electronic states. rev-vdW-DF2's also tested for a magnet, and the other methods have spin only where it found one. Wavenumbers are with the slab held still, so by the reduced mass the stretch of a bond to one of its atoms is too low, by up to about half where that atom is much the lighter. Reactants and products are each at their lowest found, and apart, from runs that aren't among those timed here. Atoms count as bonded within 1.22 times the sum of their covalent radii plus 0.1 Å, and hollows of different stacking aren't told apart.", "search": "The learned potential PET-MAD began 36 scans and 80 guesses with the bonds half made, and refined the lowest. DFT tried 1 of the lowest paths, and a lower one may exist. Moves between sites and conformers are taken to be faster than the step. One calculator jumped between all these structures, which is the likely cause of any warning on its trajectory's energy.", "known_errors": ["Against 15 barriers of small molecules on Ru, Rh, Ir and NiAl, derived from measurements (three are those of functionals that match molecular beams, one of them RPBE), the mean absolute error was 0.41 eV (46% of the mean size) in rev-vdW-DF2, 0.50 (55%) in r²SCAN+rVV10, 0.35 (39%) in optB88-vdW and 0.16 (18%) in RPBE. On average rev-vdW-DF2 put the 7 from the gas 0.56 eV (77%) too low, the 5 splittings on the surface 0.29 eV (31%) too low and the 3 recombinations 0.28 eV (22%) too high. In rev-vdW-DF2, 29 differences between them of over 0.2 eV (0.87 on average) were 58% off, and 86% had the right sign. So rev-vdW-DF2 missed our pass mark (0.2 eV and 25%, with differences under 50% off and 85% right in sign). RPBE met it. Trends between faces are barely tested. No measured case had a halogen, a precursor or a large ligand, or was on Mo or a silicide.", "In all 26 whole reactions that were checked against tabulated enthalpies (of metal halides, carbonyls and RuO₄), all four methods put the way from the gaseous precursor to the film too far uphill, by a mean 1.6 to 1.9 eV a molecule (47% to 57% of the mean size). Their spread doesn't show this error, and how it's shared among the steps is unknown.", "A random 162 steps were searched again on PET-MAD alone, about three times as hard and from another seed. In rev-vdW-DF2 its top was over 0.1 eV lower (about 14% of a typical barrier) in 24, and that much higher in 11. Only 10 of the lower ones were converged saddles that lead to the products, and those were at most 0.5 eV lower.", "As a test of the program alone, VASP made r²SCAN+rVV10 single points on the same structures for 1099 steps of smaller fragments without spin. Its barriers differed from our DFT code's by a mean 0.004 eV (0.6% of their mean size), and by at most 0.03."], "outcome": "On the lowest proposed path DFT couldn't converge this step's saddle, so the barrier is only an estimate, which may be too high or too low. The top is no stationary point: DFT relaxed it with its reacting coordinates held where PET-MAD's path was highest, and with springs on any other bond within the adsorbate that was about to part. ", "reaction_energy_eV": {"rev-vdW-DF2": 2.44, "r²SCAN+rVV10": 2.66, "optB88-vdW": 2.41, "RPBE": 2.57, "range": "0.25 eV, 10% of their mean size (0.25 eV without RPBE)", "signs": "agree"}, "in_rev-vdW-DF2": {"apart": {"TaNI*": "Ta to 2 N and 4 Ta; N to 2 Ta", "H*": "H to 2 Ta", "TaN*": "Ta to 1 N and 4 Ta; N to 2 Ta", "HI*": "I to 2 Ta"}, "at_the_top": {"bonds_to_the_slab_Å": {"Ta1–N(s)": [1.96, 2.07], "Ta1–Ta(s)": [2.81, 3.0, 3.0, 3.38], "I2–Ta(s)": [2.86, 3.3], "N3–Ta(s)": [2.08, 2.39], "H4–N(s)": [1.18]}, "own_bonds_Å": {"Ta1–N3": 1.88, "I2–H4": 1.81}, "bader_charge_e": 0.07, "bader_charges_e": {"Ta1": 1.53, "I2": -0.41, "N3": -1.39, "H4": 0.33}, "work_function_eV": {"clean": 4.28, "with_it": 4.17}, "d_band_centre_of_the_bonded_atoms_when_clean_eV": 0.92, "moment_of_the_cell_μB": 0.8, "largest_move_of_a_slab_atom_Å": 0.18, "wavenumbers_cm-1": "56i 85 92 127 146 176 235 491 690 705 865 1472", "structure_Å": "Ta1 0.00 0.00 0.99; I2 1.18 4.58 1.85; N3 1.56 -1.04 0.85; H4 -0.38 4.29 0.96; Ta(s) -1.61 0.27 -1.29; Ta(s) 0.45 -2.37 -0.80; Ta(s) 0.41 2.82 -0.83; N(s) 0.45 0.79 -0.86; Ta(s) 2.60 0.18 -0.48; N(s) -1.18 -1.32 0.16; Ta(s) 2.58 5.43 -0.50; N(s) -1.11 3.94 0.10"}}, "doubts": ["Some of these results are doubtful; see the notes after them."], "notes_on_the_results": {"doubts": ["The top has a moment in r²SCAN+rVV10 that differs from rev-vdW-DF2's by over 2 μB, so that energy may include the slab's own magnetism."]}, "run_times": ["a search for a fragment's poses with the learned potential PET-MAD (99 atoms): 648 s on 16 vCPUs (Intel Xeon).", "a search for a step's saddles with the learned potential PET-MAD (100 atoms): 2,129 s on 16 vCPUs (Intel Xeon).", "rev-vdW-DF2 search for a saddle and its ends in our DFT code, with the learned potential PET-MAD choosing the steps (100 atoms): 2,553 s on 16 vCPUs (Intel Xeon).", "rev-vdW-DF2 relaxation of a slab in our DFT code (96 atoms): 72 s on 16 vCPUs (AMD EPYC).", "rev-vdW-DF2 single point on a slab in our DFT code, with a search for lower electronic states, 3 runs (96 to 100 atoms): 51 to 1,028 s each on 16 vCPUs (AMD EPYC, Intel Xeon).", "r²SCAN+rVV10 single point on a slab in our DFT code, with a search for lower electronic states, 2 runs (96 to 100 atoms): 514 to 2,521 s each on 16 vCPUs (AMD EPYC, Intel Xeon).", "optB88-vdW single point on a slab in our DFT code, with a search for lower electronic states, 2 runs (96 to 100 atoms): 78 to 2,109 s each on 16 vCPUs (AMD EPYC, Intel Xeon).", "RPBE single point on a slab in our DFT code, with a search for lower electronic states, 2 runs (96 to 100 atoms): 153 to 676 s each on 16 vCPUs (Intel Xeon).", "rev-vdW-DF2 force constants of an adsorbate by finite differences in our DFT code (100 atoms): 3,012 s on 16 vCPUs (Intel Xeon)."]}